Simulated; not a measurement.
{"material": "P4₂/mnm TiO₂(100) on Fm-3m TaC(100)", "what": "A dielectric film's permittivity, and the inverse capacitance of its ideal interface, calculated in r²SCAN+rVV10", "check_against_measurements": "The interface capacitance from this method failed its check against measurements, so it is only an ideal, abrupt interface's and shouldn't be taken for a real device's. On six measured capacitors it did worse than guessing, being about 60 m²/F too low for two of amorphous Al₂O₃, for which sapphire stood in, and from 7 too low to 9 too high for the others. The permittivities were far better than guessing, but also missed the bars that were set beforehand: the static one through a few crystals with soft modes, and the electronic one narrowly.", "cell": {"method": "Both lattices are from r²SCAN+rVV10 in VASP, and the electrode is strained to fit the film. This is the pair's smallest fit, whose faces needn't be those that would grow. The learned potential PET-MAD, with D3's dispersion, relaxed 32 placings and chose the endings and how the two lie. r²SCAN+rVV10 in our DFT code then relaxed the stack to 0.01 eV/Å, within any symmetry that it nearly had, and with the electrode's last 3 Å held where that potential left it. The DFT runs have no spin. It wasn't searched for unstable modes, and nothing tests whether the two would react.", "film": {"bulk_lattice_lengths_A": [4.587, 4.587, 2.957], "atoms": 90, "thickness_between_outer_atoms_A": 22.6, "plane_at_the_interface_before_relaxing": "3 O"}, "electrode": {"bulk_lattice_lengths_A": [4.455, 4.455, 4.455], "atoms": 40, "thickness_between_outer_atoms_A": 9.0, "plane_at_the_interface_before_relaxing": "4 Ta and 4 C", "strain_in_the_plane": "+3.0% and −0.4%"}, "shortest_distance_across": "2.06 Å, from the electrode's Ta to the film's O"}, "with_frozen_ions": {"method": "r²SCAN+rVV10, with electrons and then holes drawn in by a charged sheet over the film. The ions are frozen.", "program": "our DFT code", "no_value": "The gate changed the filling of the film's own levels by more than our limit, which is 2% of the added carriers, with both electrons and holes. That says nothing of a real stack's leakage, since this functional's gaps are too narrow and the levels may belong to the film's cut faces."}, "bulk_crystal": {"method": "The dielectric response of the film's bulk crystal in r²SCAN+rVV10, along the film's normal, at 0 K and in a fixed cell", "program": "our DFT code", "known_error": "Against measurements, the electronic value was 5% too high on average (41 crystals). The static one was a median of 5% off (43), but up to 60% too high where a mode is soft, and over three times too high in rutile.", "warnings": ["Some of these results are doubtful; see the notes after them."], "pressure_at_this_lattice_GPa": -1.0, "static_permittivity": 311.0, "electronic_permittivity": 6.61, "notes_on_the_results": {"warnings": ["The static dielectric tensor may be off by 0.2% because a polar mode is soft. Rerun with .accuracy('high') and without any SCF tolerance, then compare the two tensors."]}}, "structure": {"about": "As relaxed above. The first 90 atoms are the film's.", "cell_in_the_plane_A": [[0.0, 4.587], [-8.872, 0.0]], "symbols": "O Ti O O Ti O O Ti O O Ti O O Ti O O Ti O O Ti O O Ti O O Ti O O Ti O O Ti O O Ti O O Ti O O Ti O O Ti O O Ti O O Ti O O Ti O O Ti O O Ti O O Ti O O Ti O O Ti O O Ti O O Ti O O Ti O O Ti O O Ti O O Ti O O Ti O Ta C Ta C Ta C Ta C Ta C Ta C Ta C Ta C Ta C Ta C Ta C Ta C Ta C Ta C Ta C Ta C Ta C Ta C Ta C Ta C", "positions_A": "-5.91 1.68 39.55; -4.43 2.18 38.58; -5.91 3.38 37.80; -4.43 0.99 37.20; -5.91 4.53 36.35; -4.43 3.71 35.45; -5.91 1.43 34.91; -4.43 2.26 34.02; -5.91 3.22 33.14; -4.43 0.92 32.62; -5.91 -0.03 31.75; -4.43 3.70 30.84; -5.91 1.40 30.33; -4.44 2.28 29.46; -5.91 3.20 28.54; -4.43 0.90 28.04; -5.91 -0.02 27.17; -4.44 3.69 26.24; -5.91 1.40 25.75; -4.44 2.29 24.89; -5.91 3.18 23.93; -4.45 0.89 23.45; -5.91 -0.02 22.61; -4.45 3.71 21.60; -5.91 1.40 21.10; -4.44 2.31 20.31; -5.91 3.19 19.22; -4.51 0.95 18.68; -5.91 4.28 17.79; -4.13 3.70 17.03; -2.96 1.68 39.55; -1.48 2.18 38.58; -2.96 3.38 37.80; -1.48 0.99 37.20; -2.96 4.53 36.35; -1.48 3.71 35.45; -2.96 1.43 34.91; -1.48 2.25 34.02; -2.96 3.22 33.14; -1.48 0.92 32.62; -2.96 -0.03 31.75; -1.48 3.70 30.84; -2.96 1.40 30.33; -1.48 2.28 29.46; -2.96 3.20 28.54; -1.48 0.90 28.04; -2.96 -0.01 27.18; -1.48 3.69 26.24; -2.95 1.39 25.74; -1.48 2.30 24.91; -2.97 3.19 23.95; -1.48 0.92 23.44; -2.95 -0.01 22.62; -1.48 3.70 21.68; -3.04 1.43 21.20; -1.48 2.27 20.38; -2.92 3.16 19.32; -1.48 0.77 19.26; -2.98 0.08 18.20; -1.48 0.54 16.97; 0.00 1.68 39.55; -7.39 2.18 38.58; -8.87 3.38 37.80; -7.39 0.99 37.20; 0.00 4.53 36.35; -7.39 3.71 35.45; -8.87 1.43 34.91; -7.39 2.26 34.02; 0.00 3.22 33.14; -7.39 0.92 32.62; 0.00 -0.03 31.75; -7.39 3.70 30.84; 0.00 1.40 30.33; -7.39 2.28 29.46; 0.00 3.20 28.54; -7.39 0.90 28.04; 0.00 -0.01 27.18; -7.39 3.69 26.24; 0.00 1.39 25.74; -7.39 2.29 24.89; 0.01 3.19 23.95; -7.37 0.89 23.45; 0.00 -0.01 22.62; -7.38 3.71 21.60; -8.79 1.43 21.20; -7.39 2.31 20.31; -0.04 3.16 19.32; -7.32 0.95 18.68; -8.84 0.08 18.20; -7.70 3.70 17.03; -5.91 1.16 6.21; -5.91 3.45 6.00; -5.91 3.45 8.34; -8.13 3.45 8.27; -5.91 1.16 10.51; -5.91 3.45 10.52; -5.91 3.47 12.71; -5.91 1.16 12.72; -5.91 1.20 14.77; -5.91 3.47 14.93; -1.48 1.16 6.21; -1.48 3.45 6.00; -1.48 3.45 8.34; -3.69 3.45 8.27; -1.48 1.15 10.48; -1.48 3.44 10.53; -1.48 3.44 12.76; -1.48 1.14 12.75; -1.48 1.16 15.01; -1.48 3.36 14.94; -8.13 3.45 6.21; -8.13 1.15 6.00; -8.13 1.15 8.34; -1.48 1.15 8.27; -8.13 3.45 10.51; -8.13 1.16 10.52; -8.21 1.16 12.74; -8.13 3.45 12.75; -8.08 3.43 14.96; -8.11 1.18 14.99; -3.69 3.45 6.21; -3.69 1.15 6.00; -3.69 1.15 8.34; -5.91 1.15 8.27; -3.70 3.45 10.51; -3.70 1.16 10.52; -3.62 1.16 12.74; -3.70 3.45 12.75; -3.75 3.43 14.96; -3.71 1.18 14.99"}, "run_times": ["structure search with the learned potential PET-MAD and D3 (130 atoms): 246 s on 16 vCPUs (AMD EPYC).", "r²SCAN+rVV10 relaxation of the stack in our DFT code (130 atoms): 442 s on 16 vCPUs (AMD EPYC).", "r²SCAN+rVV10 gating of the stack with frozen ions in our DFT code, 2 runs (130 atoms): 575 to 1,112 s each on 16 vCPUs (AMD EPYC, Intel Xeon).", "r²SCAN+rVV10 dielectric response of the bulk crystal in our DFT code (6 atoms): 30 s on 16 vCPUs (Intel Xeon)."]}